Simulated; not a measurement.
{"formula": "NH4Li(NH3)4PNH2S3·NH3", "space_group": "P-1", "property": "refractive index and optical absorption", "method": {"name": "r²SCAN+rVV10 by independent particles, moved to HSE06's gap, without excitons, local fields, phonons or spin–orbit coupling", "program": "dft", "known_error": "In our tests on three crystals of molecules or rare-gas atoms the refractive index was 6 to 9% too high, partly because their relaxed cells are denser than the measured ones."}, "notes": ["The onsets rest on HSE06's gap, which is too narrow in such crystals, and leave out excitons, which lower a real edge and so take back much of that error, or reverse it. In our two tests, that gap lay 0.3 and 0.4 eV above the measured edge of absorption.", "The remaining notes are on the crystal's structure and ground state.", "In a crystal of molecules, the gap in r²SCAN+rVV10 was typically 35 to 45% narrower than by G₀W₀ in our tests."], "values": {"refractive_index_at_long_wavelengths": 1.74, "electronic_permittivity": 3.02, "refractive_index_at_589_nm": 1.77, "refractive_index_at_589_nm_by_polarisation": {"at 28° from a": 1.71, "at 26° from c": 1.8, "nearly perpendicular to the ac plane": 1.81}, "birefringence_at_long_wavelengths": 0.083, "birefringence_at_589_nm": 0.095, "abbe_number": 32, "onset_of_direct_absorption_at_1_per_μm_eV": 4.83, "onset_above_band_gap_eV": 0.35, "onset_of_direct_absorption_at_10_per_μm_eV": 5.46, "direct_absorption_at_589_nm_per_μm": 0, "efficiency_of_an_ideal_solar_cell_0.5_μm_thick_by_direct_absorption_percent": 0.0}, "structure": {"cell": {"a": 7.046, "b": 7.031, "c": 13.005, "alpha": 87.92, "beta": 88.39, "gamma": 74.45}, "sites": [["Li", "2i", 0.0637, 0.28, 0.4141], ["P", "2i", 0.4519, 0.683, 0.8008], ["N", "2i", 0.0086, 0.4571, 0.6688], ["N", "2i", 0.0161, 0.1758, 0.915], ["N", "2i", 0.128, 0.0652, 0.3031], ["N", "2i", 0.1793, 0.7668, 0.5083], ["N", "2i", 0.2629, 0.6772, 0.8836], ["N", "2i", 0.3172, 0.2367, 0.4954], ["N", "2i", 0.3741, 0.8499, 0.0961], ["H", "2i", 0.0085, 0.6768, 0.1003], ["H", "2i", 0.0024, 0.033, 0.2811], ["H", "2i", 0.0217, 0.3411, 0.6223], ["H", "2i", 0.0622, 0.1512, 0.9887], ["H", "2i", 0.0997, 0.548, 0.2785], ["H", "2i", 0.1291, 0.1033, 0.8681], ["H", "2i", 0.1395, 0.4307, 0.7055], ["H", "2i", 0.1625, 0.9028, 0.4745], ["H", "2i", 0.1367, 0.6797, 0.8469], ["H", "2i", 0.1719, 0.1446, 0.2442], ["H", "2i", 0.2635, 0.6698, 0.458], ["H", "2i", 0.2357, 0.9359, 0.3073], ["H", "2i", 0.2245, 0.8464, 0.0899], ["H", "2i", 0.2642, 0.7633, 0.5711], ["H", "2i", 0.2952, 0.5618, 0.9359], ["H", "2i", 0.3433, 0.3509, 0.5334], ["H", "2i", 0.3567, 0.1185, 0.5454], ["H", "2i", 0.3808, 0.9933, 0.1043], ["H", "2i", 0.4158, 0.2094, 0.4351], ["H", "2i", 0.4317, 0.7657, 0.1608], ["H", "2i", 0.455, 0.7919, 0.0319], ["S", "2i", 0.3185, 0.3405, 0.1018], ["S", "2i", 0.3692, 0.9477, 0.7271], ["S", "2i", 0.4932, 0.545, 0.2968]], "relaxed_in": "r²SCAN+rVV10", "starting_structure": "a measured one from the Crystallography Open Database"}, "ground_state": {"method": "r²SCAN+rVV10", "program": "dft", "energy_above_hull_meV_per_atom": 0, "magnetic_order": "none"}, "notes_on_the_results": {"notes": ["Every transition is moved up by 0.81 eV, which makes the least direct gap 4.53 eV, as in HSE06. The band gap in HSE06 is 4.48 eV, and without phonons nothing is absorbed between the two.", "The transition across r²SCAN+rVV10's least direct gap, at Γ, is weak: its Kane energy 2|p|²/m is 0.03 eV, as a mean over polarisations. That is summed over the 2 transitions within about 0.03 eV of the lowest. The first transition at that point whose mean Kane energy is 1 eV or more lies 0.95 eV higher.", "Some polarisation reaches 1 per μm at 4.71 eV, and at 5.47 eV all of them do, a spread of 0.76 eV. The first polarisation lies at 29° from b and the last at 32° from a, 89° apart.", "Up to 12 eV, the mean ε₂, smoothed by 0.1 eV, has peaks of 3.3 at 7.2 eV and 4.1 at 8.9 eV.", "The remaining notes are on the crystal's structure and ground state.", "Its volume ends 6% smaller than in the measured structure from which it began. The calculation leaves out thermal and zero-point expansion."]}, "run_times": {"this_property": ["HSE06 single point with band energies (66 atoms, 12 k-points, bands at 6 k-points): 24 s on 32 vCPUs (AMD EPYC).", "r²SCAN+rVV10 single point with independent-particle optics (66 atoms, 32 k-points, 8-point k-mesh for the optics, 236 bands, k·p interpolation between the k-points): 45 s on 16 vCPUs (AMD EPYC).", "r²SCAN+rVV10 single point with independent-particle optics (66 atoms, 32 k-points, 1 k-point for the optics, 98 empty bands): 33 s on 16 vCPUs (AMD EPYC).", "Together these used 34 vCPU-minutes."]}}